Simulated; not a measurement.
{"formula": "CeSi2", "space_group": "I4_1/amd", "property": "Bader charges", "method": {"name": "r²SCAN, with Bader's analysis of the density", "program": "our DFT code", "known_error": "In our tests on over 100 crystals, our DFT code's and VASP's mean charges of an element differed by 0.01 e in the median, and by about 0.3 e at most, in perchlorates, where our DFT code's match a calculation with all the electrons."}, "notes": ["A Bader charge is not an oxidation state: in a salt it's usually smaller, and in an alloy it also counts how the atoms share the space.", "Our own script averages the atoms' charges, and gives any maximum of the density on a bond between two like atoms of a non-metal or metalloid to those atoms.", "Electrons between the atoms, as in an electride, count as an atom's unless the density has a maximum there.", "The remaining notes are on the crystal's structure and ground state.", "r²SCAN leaves the 4f electron of trivalent Ce at the Fermi level, which can make an insulator a metal. A partly filled 4f shell has several states in r²SCAN, and a calculation can end in one that is up to 0.1 eV per atom above the lowest.", "r²SCAN can give a metal moments that are too large, or that the real one lacks, and can choose the wrong order."], "caution": "The crystal's structure or ground state is in some doubt; see the notes after the results.", "values": {"mean_charges_e": {"Ce": 1.39, "Si": -0.69}, "mean_basin_volumes_Å3": {"Ce": 20.7, "Si": 20.1}}, "structure": {"origin_choice": 2, "cell": {"a": 4.159, "c": 14.102}, "sites": [["Ce", "4a", 0, 0.75, 0.125], ["Si", "8e", 0, 0.25, 0.2913]], "relaxed_in": "r²SCAN", "starting_structure": "a calculated one from the Materials Project"}, "ground_state": {"method": "r²SCAN", "program": "our DFT code", "energy_above_hull_meV_per_atom": 0, "magnetic_order": "ferromagnetic", "kind_of_order_is_decided_in_this_method": false}, "notes_on_the_results": {"notes": ["The remaining notes are on the crystal's structure and ground state.", "The magnetic order is undecided, since the lowest states are too close to rank with confidence."]}, "run_times": {"this_property": ["Our DFT code, r²SCAN single point with Bader charges (6 atoms, 800 k-points, spin-polarised): 52 s on 4 vCPUs (AMD EPYC)."]}}